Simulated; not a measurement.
{"formula": "Sc5ZrSb6", "space_group": "C2/m", "property": "electric field gradients and quadrupole couplings", "method": {"name": "r²SCAN+rVV10", "program": "dft", "known_error": "In our tests on 74 crystals, 83 quadrupole couplings of various elements lay typically 10% from the measured ones, and within 25% four times in five, though small ones can be far off."}, "notes": ["The gradients are for atoms at rest. Vzz is the tensor's principal value of largest size. A coupling is the size of eQVzz/h, for the isotope's tabulated quadrupole moment Q (Stone, IAEA, INDC(NDS)-0833, 2021). A site's number counts its element's sites in the structure's order.", "Spin–orbit coupling is left out, which can move the gradients at and beside Sb. In our tests it moved some heavy elements' by next to nothing, and Bi's in Bi₂Se₃ by over half."], "caution": "Some of these results are doubtful; see the notes after them.", "values": {"sites": {"Sc1": {"Vzz_1e21_V_per_m2": -0.35, "asymmetry": 0.2, "isotope": "45Sc", "quadrupole_coupling_size_MHz": 1.89, "highest_NQR_line_MHz": 0.403}, "Sc2": {"Vzz_1e21_V_per_m2": -0.24, "asymmetry": 0.24, "isotope": "45Sc", "quadrupole_coupling_size_MHz": 1.26, "highest_NQR_line_MHz": 0.269}, "Sc3": {"Vzz_1e21_V_per_m2": -0.25, "asymmetry": 0.18, "isotope": "45Sc", "quadrupole_coupling_size_MHz": 1.33, "highest_NQR_line_MHz": 0.283}, "Zr": {"Vzz_1e21_V_per_m2": 0.21, "asymmetry": 0.53, "isotope": "91Zr", "quadrupole_coupling_size_MHz": 0.895, "highest_NQR_line_MHz": 0.256}, "Sb1": {"Vzz_1e21_V_per_m2": 0.39, "asymmetry": 0.97, "Vzz_axis": "along b", "isotope": "121Sb", "quadrupole_coupling_size_MHz": 5.12, "highest_NQR_line_MHz": 1.36}, "Sb2": {"Vzz_1e21_V_per_m2": -0.41, "asymmetry": 0.38, "Vzz_axis": "at 44° to its shortest bond (to Sc)", "isotope": "121Sb", "quadrupole_coupling_size_MHz": 5.42, "highest_NQR_line_MHz": 1.58}}}, "structure": {"cell": {"a": 7.159, "b": 12.407, "c": 7.16, "beta": 109.43}, "sites": [["Sc", "2a", 0, 0, 0], ["Sc", "4g", 0, 0.3336, 0], ["Sc", "4h", 0, 0.1666, 0.5], ["Zr", "2d", 0, 0.5, 0.5], ["Sb", "4i", 0.2498, 0, 0.7502], ["Sb", "8j", 0.2496, 0.1669, 0.2496]], "relaxed_in": "r²SCAN+rVV10", "starting_structure": "a calculated one from the Alexandria database"}, "ground_state": {"method": "r²SCAN+rVV10", "program": "dft", "energy_above_hull_meV_per_atom": 9, "magnetic_order": "none"}, "notes_on_the_results": {"notes": ["At Sb1, a coarser mesh of k-points changes the gradient by 6%.", "At Sb2, a coarser mesh of k-points changes the gradient by 6%.", "By Löwdin's projections, Sb1's p orbital along the axis of Vzz holds 1.35 electrons, and the two across it 1.35 each on average; Sb2's p orbital along the axis of Vzz holds 1.35 electrons, and the two across it 1.34 each on average. These counts move charge from anions to cations, so they compare only between sites with like neighbours, and to about 0.03 electron. In our tests an imbalance of under 0.2 electron followed the gradient poorly.", "At Sc1, Sc2, Sc3 and Zr, a coarser mesh of k-points may change the gradient by up to a quarter, or by 0.04 × 10²¹ V/m² where it is small.", "Where the asymmetry is near 1, Vzz's sign and axis say little."]}, "run_times": {"this_property": ["r²SCAN+rVV10 single point with electric field gradients, 2 runs (12 atoms): 20 s (288 k-points) and 31 s (600 k-points) on 16 vCPUs (AMD EPYC).", "r²SCAN+rVV10 single point (12 atoms, 288 k-points): 26 s on 16 vCPUs (AMD EPYC).", "Together these used 21 vCPU-minutes."]}}